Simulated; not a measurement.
{"formula": "Rb3NpPu2S6", "space_group": "C2/m", "property": "band gap", "method": {"name": "HSE06, without phonons or spin–orbit coupling", "program": "dft", "known_error": "We have no test on such magnets, and in our tests on four magnetic dioxides of actinides HSE06 missed the measured gap by 0.3 eV on average."}, "notes": ["The least direct gap is taken within one spin.", "Spin–orbit coupling, which is left out, splits a partly filled f shell, and may change this gap markedly.", "Coordinates of k are in the reciprocal axes of the conventional cell.", "The remaining notes are on the crystal's structure and ground state.", "A partly filled 5f shell has several states in r²SCAN, and a calculation can end in one that is up to 0.1 eV per atom above the lowest, with another gap and another ranking of the magnetic orders.", "The ground state's moments on neptunium and plutonium are the spins alone, without the orbital moments that spin–orbit coupling brings. The real moments on neptunium and plutonium, and their order, may be quite different, or they may vanish.", "r²SCAN puts the filled 5f levels of neptunium and plutonium too high and the empty ones too low, so the real gap may be much wider than r²SCAN's.", "r²SCAN+rVV10 can choose the wrong magnetic order, or give one to a crystal that really has none."], "caution": "The crystal's structure or ground state is in some doubt; see the notes after the results.", "structure": {"cell": {"a": 7.235, "b": 12.456, "c": 7.953, "beta": 107.68}, "sites": [["Rb", "2a", 0, 0, 0], ["Rb", "4g", 0, 0.3337, 0], ["Np", "2d", 0, 0.5, 0.5], ["Pu", "4h", 0, 0.1667, 0.5], ["S", "4i", 0.2313, 0, 0.695], ["S", "8j", 0.2317, 0.3334, 0.6963]], "relaxed_in": "r²SCAN+rVV10", "starting_structure": "a calculated one from the Alexandria database"}, "values": {"band_gap_eV": 1.69, "gap_type": "indirect", "valence_top_at": "Γ", "conduction_bottom_at": "zone-boundary point k = (0.5, 0.5, −0.5)", "least_direct_gap_eV": 1.83, "least_direct_gap_at": "zone-boundary point k = (0.5, 0.5, −0.5)", "band_gap_with_spin_orbit_eV": null}, "ground_state": {"method": "r²SCAN+rVV10", "program": "dft", "energy_above_hull_meV_per_atom": 0, "band_gap_eV": 0.53, "band_gap_with_spin_orbit_eV": 0.51, "magnetic_order": "ferromagnetic", "kind_of_order_is_decided_in_this_method": false}, "notes_on_the_results": {"notes": ["Both edges belong to the majority spin.", "HSE06 with spin–orbit coupling isn't set up here for magnets. The change that the coupling makes in r²SCAN+rVV10 would leave a gap of 1.67 eV, but what it does to this partly filled shell there needn't hold in HSE06.", "The remaining notes are on the crystal's structure and ground state.", "The magnetic order is undecided, since an order that lay near or below parallel spins in rougher runs has no final run on this structure."]}, "run_times": {"this_property": ["HSE06 single point with band energies, 2 runs (12 atoms, 3×3×3 k-mesh, bands at 9 k-points, spin-polarised): 20 to 47 min each on 16 vCPUs.", "PBEsol+U single point, 2 runs (12 atoms, 8 k-points, spin-polarised): 27 s to 6.1 min each on 4 vCPUs (Intel Xeon).", "PBEsol+U search for the lowest filling of the orbitals (12 atoms, 8 k-points, spin-polarised, light settings): 3.9 min on 4 vCPUs (Intel Xeon).", "Together these used 18 vCPU-hours."]}}